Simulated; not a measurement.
{"material": "ZrO2 with Be on 3.12% of the cation sites and compensating vacancies on 1.56% of the O sites, as a (001) film at -2% biaxial strain", "series": ["ZrO2 with 1 X on cation sites and 1 anion vacancy, in a cell of 32 formula units, as a (001) film at -2% strain: the element X changes", "Fluorite oxides with 1 Be on cation sites and 1 anion vacancy, in a cell of 32 formula units, as a (001) film at -2% strain: the host changes", "ZrO2 with 1 Be on cation sites and 1 anion vacancy, in a cell of 32 formula units, as a (001) film: the strain changes"], "method": "Plane-wave PAW DFT in our DFT code, with static nuclei, in a neutral periodic cell of 32 formula units, Zr31BeO63. Structures were searched with the learned potential PET-MAD, which also proposed the steps, and relaxed on r²SCAN+rVV10's forces at the k-point (¼, ¼, ¼). Values in r²SCAN, PBEsol and LDA are each relaxed again in that functional, on its own lattice, and HSE06's are single points on the r²SCAN+rVV10 structures. Energies, gaps and charges are taken on four k-points that include Γ, after a search for lower electronic states, which also tries spin in the main method, and in the others if the gap is narrow. A gap is between the last filled and the first empty level there, a defect's included. The smooth cutoff is centred at 570 eV, or 510 eV in HSE06. The film is a bulk cell with no surfaces, whose plane is held at this strain from the same composition's stress-free polar phase (positive is tensile). It can stretch and shear out of that plane. The polar phase's long axis is a, its polar and spacer layers alternate along b, and its polar axis is c. Space groups are those of the pure oxides. The starting state was tested for a plateau by relaxing its atoms further, towards 0.001 eV/Å, and then its cell if they moved, and any fall of over 0.5 meV per formula unit was kept. The reversed states and any minimum on a route weren't tested so. The cations are in one fixed quasi-random arrangement. Coordinations are Hoppe's effective ones, with their weighted bond lengths. The dopants' and vacancies' sites aren't searched again in the reversed state, so it can differ in energy. Uniform reversal is a climbing elastic band on which the rows of anions along c are held in step, as is the ions' net shift along a and b. The atoms are otherwise free. A barrier is its top over the starting state. That top wasn't tested for a second unstable direction, so a lower way may lie beside it. The polarisation is half the charge that a reversal moves along c, by Berry phases. Those phases, and the images' and the reversed state's energies, are at (¼, ¼, ¼). The steepest slope is the field along c at which the band's own path would run downhill throughout. Nothing is relaxed in a field, so it only estimates the intrinsic coercive field. Real films switch by nuclei and moving walls, at lower fields. The free path holds no atoms, and its barrier depends on the cell's size. It was searched with PET-MAD, on which its way between the saddles rests. The other methods have only the saddle that is highest in the main one.", "known_errors": ["The checks against measurements give mean differences, for r²SCAN+rVV10 unless another method is named. Our marks were set beforehand. A value's is in brackets, and changes between compositions or stresses have to be within 50% of their size, with 80% going the right way.", "The polarisation by the tetragonal route, against spontaneous ones inferred from Y-doped HfO2 films: 12% off on 3 values (mark 20%). This met our marks.", "That polarisation, against √3 times the remanent one of (111) HfO2 films with Ce, Y or Zr: 2.1 times as large on 5 values (mark 20%); the changes are 46% off; 2 of 2 go the right way. This missed our marks. A remanent value counts only the part of a film that is polar and switches.", "The steepest slope of a uniform reversal's energy against its polarisation, on the route where it's least, against the coercive fields along c of (111) HfO2 films with Ce, Y or Zr: 7.7 times as large on 5 values (mark 50%). This missed our marks. Films switch by nuclei and moving walls.", "Barriers have no measured values. Other dopants weren't checked, nor the effects of vacancies or strain.", "VASP's r²SCAN+rVV10 differs by 4% on 22 barriers (of 74 meV per formula unit on average).", "In undoped crystals, on 24 barriers (of 106 meV per formula unit on average), the differences from the RPA are 5% for r²SCAN+rVV10, 7% for r²SCAN, 5% for PBEsol, 9% for LDA and 12% for HSE06.", "The free path is searched twice, the second time harder, and the lower sound one is kept. ", "Our DFT code warns that the Berry phases' mesh is coarse, but 2×2×4 k-points changed 15 polarisations by 0.3% at most.", "Another quasi-random arrangement of the dopants changed 48 uniform barriers by 11% on average, and 37 meV per formula unit at most."], "doubts": ["Some of these results are doubtful; see the notes after them."], "starting_state": {"r²SCAN+rVV10": {"a_b_c_A": [5.164, 4.976, 5.143], "angles_deg": [90.5, 90.1, 90.0], "volume_per_cation_site_A3": 33.04, "by_element": {"Be": {"coordination": 3.0, "bond_A": 1.561, "bader_charge_e": 1.76}, "Zr": {"coordination": 6.7, "bond_A": 2.127, "bader_charge_e": 2.69}, "O": {"coordination": 3.3, "bond_A": 2.1, "bader_charge_e": -1.35}}, "mean_anion_shifts_from_fluorite_A": {"tetragonal_along_a": 0.341, "polar_along_c": 0.275, "antipolar_along_c": 0.286}, "mean_stress_in_the_plane_GPa": -9.2}, "gap_eV": {"r²SCAN+rVV10": 4.04, "HSE06": 5.19}}, "uniform_reversal": {"by the tetragonal structure": {"motion": "The threefold oxygens go back through their fluorite sites, and the same layers end polar.", "barrier_meV_per_formula_unit": {"r²SCAN+rVV10": 21.3, "r²SCAN": 21.6, "PBEsol": 18.1, "LDA": 13.6, "HSE06": 18.6}, "polarisation_uC_per_cm2": {"r²SCAN+rVV10": 54.7, "r²SCAN": 52.9, "PBEsol": 54.6, "LDA": 55.2}, "steepest_slope_as_a_field_there_and_back_MV_per_cm": {"r²SCAN+rVV10": [8.7, 11.3], "r²SCAN": [7.3, 11.6], "PBEsol": [8.3, 10.8], "LDA": [11.5, 14.1]}, "reversed_state's_energy_meV_per_formula_unit": {"r²SCAN+rVV10": 4.6, "r²SCAN": 4.9, "PBEsol": 3.4}, "r²SCAN+rVV10": {"tetragonal_minimum": "yes", "note": "A structure on the way lies below both polar states, so they're only metastable against it.", "anions'_mean_travel_against_the_cations_A": 0.558, "effective_charge_of_an_anion_over_that_travel_e": -2.06, "images": {"charge_switched_uC_per_cm2": [0.0, 7.4, 15.2, 23.5, 32.2, 42.3, 55.0, 70.4, 88.0, 99.6, 104.6, 107.4, 109.5], "energy_meV_per_formula_unit": [0.0, 5.2, 15.8, 21.3, 12.5, -10.2, -21.8, -3.8, 15.1, 12.8, 12.6, 15.6, 4.6], "largest_force_left_eV_per_A": 0.04}}, "top": {"r²SCAN+rVV10": {"a_b_c_A": [5.164, 4.976, 5.149], "angles_deg": [90.6, 90.7, 90.0], "volume_per_cation_site_A3": 33.07, "by_element": {"Be": {"coordination": 3.0, "bond_A": 1.563, "bader_charge_e": 1.76}, "Zr": {"coordination": 6.5, "bond_A": 2.124, "bader_charge_e": 2.69}, "O": {"coordination": 3.2, "bond_A": 2.1, "bader_charge_e": -1.35}}, "mean_anion_shifts_from_fluorite_A": {"tetragonal_along_a": 0.292, "polar_along_c": 0.152, "antipolar_along_c": 0.131}, "mean_stress_in_the_plane_GPa": -9.1}, "gap_eV": {"r²SCAN+rVV10": 4.34, "HSE06": 5.49}}}, "with the layers changing roles": {"motion": "The spacer layers turn polar as the polar ones turn into spacers. Halfway is the Pbcn structure, or the tetragonal one where the antipolar shift vanishes.", "barrier_meV_per_formula_unit": {"r²SCAN+rVV10": 24.5, "r²SCAN": 24.3, "HSE06": 22.4}, "polarisation_uC_per_cm2": {"r²SCAN+rVV10": 52.3, "r²SCAN": 50.4, "PBEsol": 52.1, "LDA": 52.9}, "steepest_slope_as_a_field_there_and_back_MV_per_cm": {"r²SCAN+rVV10": [7.3, 8.3], "r²SCAN": [7.1, 8.1], "PBEsol": [6.7, 8.2], "LDA": [8.3, 9.8]}, "reversed_state's_energy_meV_per_formula_unit": {"r²SCAN+rVV10": -12.0, "r²SCAN": -12.1, "PBEsol": -12.3, "LDA": -12.6}, "antipolar_shift_near_halfway_A": {"r²SCAN+rVV10": 0.01, "r²SCAN": 0.01, "PBEsol": 0.01, "LDA": 0.01}, "r²SCAN+rVV10": {"anions'_mean_travel_against_the_cations_A": 0.523, "effective_charge_of_an_anion_over_that_travel_e": -2.09, "images": {"charge_switched_uC_per_cm2": [0.0, 11.9, 25.3, 34.8, 43.2, 48.2, 52.9, 54.7, 61.1, 70.6, 81.8, 92.9, 104.5], "energy_meV_per_formula_unit": [0.0, 12.7, 24.5, 18.4, 7.9, -0.6, -3.9, -3.5, 0.8, 11.4, 15.8, 1.7, -12.0], "largest_force_left_eV_per_A": 0.03}}, "top": {"r²SCAN+rVV10": {"a_b_c_A": [5.164, 4.976, 5.146], "angles_deg": [90.5, 90.6, 90.0], "volume_per_cation_site_A3": 33.05, "by_element": {"Be": {"coordination": 3.0, "bond_A": 1.567, "bader_charge_e": 1.76}, "Zr": {"coordination": 6.5, "bond_A": 2.125, "bader_charge_e": 2.69}, "O": {"coordination": 3.2, "bond_A": 2.101, "bader_charge_e": -1.35}}, "mean_anion_shifts_from_fluorite_A": {"tetragonal_along_a": 0.286, "polar_along_c": 0.141, "antipolar_along_c": 0.122}, "mean_stress_in_the_plane_GPa": -9.1}, "gap_eV": {"r²SCAN+rVV10": 4.36, "HSE06": 5.52}}}, "across the cation planes": {"motion": "The threefold oxygens go on through a plane of cations, by the Pbcm structure. That moves charge the opposite way to the other two routes.", "barrier_meV_per_formula_unit": {"r²SCAN+rVV10": 120.9, "r²SCAN": 132.9, "PBEsol": 121.9, "LDA": 120.9, "HSE06": 150.2}, "polarisation_uC_per_cm2": {"r²SCAN+rVV10": 68.6, "r²SCAN": 69.9, "PBEsol": 70.4, "LDA": 71.6}, "steepest_slope_as_a_field_there_and_back_MV_per_cm": {"r²SCAN+rVV10": [20.4, 14.8], "r²SCAN": [20.2, 15.6], "PBEsol": [19.1, 15.2], "LDA": [20.0, 15.7]}, "reversed_state's_energy_meV_per_formula_unit": {"r²SCAN+rVV10": 11.1, "r²SCAN": 12.6, "PBEsol": 10.3, "LDA": 9.8}, "r²SCAN+rVV10": {"anions'_mean_travel_against_the_cations_A": 0.732, "effective_charge_of_an_anion_over_that_travel_e": -1.96, "images": {"charge_switched_uC_per_cm2": [0.0, 9.2, 18.9, 33.0, 59.2, 68.5, 79.6, 99.1, 115.1, 128.6, 137.1], "energy_meV_per_formula_unit": [0.0, 16.6, 52.1, 87.2, 120.5, 115.0, 119.1, 99.2, 54.5, 19.7, 11.1], "largest_force_left_eV_per_A": 0.06}}, "top": {"r²SCAN+rVV10": {"a_b_c_A": [5.164, 4.976, 5.084], "angles_deg": [89.9, 90.1, 90.0], "volume_per_cation_site_A3": 32.66, "by_element": {"Be": {"coordination": 2.9, "bond_A": 1.566, "bader_charge_e": 1.76}, "Zr": {"bond_A": 2.121, "bader_charge_e": 2.67}, "O": {"coordination": 3.1, "bond_A": 2.09, "bader_charge_e": -1.34}}, "mean_anion_shifts_from_fluorite_A": {"tetragonal_along_a": 0.398, "polar_along_c": 0.599, "antipolar_along_c": 0.591}, "mean_stress_in_the_plane_GPa": -5.3}, "gap_eV": {"r²SCAN+rVV10": 3.59, "HSE06": 4.73}}}}, "easiest_uniform_route": {"r²SCAN+rVV10": "by the tetragonal structure", "r²SCAN": "by the tetragonal structure", "LDA": "by the tetragonal structure or with the layers changing roles (within 2 meV)", "HSE06": "by the tetragonal structure"}, "lowest_free_path_found": {"search": "PET-MAD relaxed 14 paths, towards 3 reversed states. The one that was kept, by its r²SCAN+rVV10 top, began as the route by the tetragonal structure, taken as a moving front. It has 3 high summits in PET-MAD, of which r²SCAN+rVV10 refined 1.", "barrier_meV_per_formula_unit": {"r²SCAN+rVV10": 19.0, "r²SCAN": 18.6, "PBEsol": 15.5, "LDA": 10.6, "HSE06": 16.1}, "PET-MAD": {"deepest_well_on_the_way_under_both_polar_states_meV_per_formula_unit": 13}, "r²SCAN+rVV10": {"barrier_eV_per_cell": 0.61, "barrier_over_the_lowest_uniform_one": 0.89, "rows_of_oxygen_at_the_top": {"under a fifth of the way": 2, "on their way": 6, "over four fifths of the way": 0}}, "top": {"r²SCAN+rVV10": {"a_b_c_A": [5.164, 4.976, 5.151], "angles_deg": [90.9, 91.0, 90.0], "volume_per_cation_site_A3": 33.08, "by_element": {"Be": {"coordination": 3.0, "bond_A": 1.555, "bader_charge_e": 1.76}, "Zr": {"coordination": 6.5, "bond_A": 2.126, "bader_charge_e": 2.69}, "O": {"coordination": 3.2, "bond_A": 2.101, "bader_charge_e": -1.35}}, "mean_anion_shifts_from_fluorite_A": {"tetragonal_along_a": 0.291, "polar_along_c": 0.153, "antipolar_along_c": 0.138}, "mean_stress_in_the_plane_GPa": -9.1}, "gap_eV": {"r²SCAN+rVV10": 4.35, "HSE06": 5.48}}}, "changes": {"from": "ZrO2 with Be on 3.12% of the cation sites and compensating vacancies on 1.56% of the O sites, as a (001) film at 0% biaxial strain", "the barrier to uniform reversal by the tetragonal structure, in meV per formula unit": {"r²SCAN+rVV10": -1.1, "r²SCAN": -0.9, "HSE06": -1.5, "methods_agree_on_the_sign": "too close to tell"}, "the barrier to uniform reversal with the layers changing roles, in meV per formula unit": {"r²SCAN+rVV10": -2.0, "methods_agree_on_the_sign": "too close to tell among these, but there is no value in r²SCAN", "note": "The other case's record lists a doubt on this."}, "the barrier to uniform reversal across the cation planes, in meV per formula unit": {"r²SCAN+rVV10": -18.1, "r²SCAN": -21.6, "PBEsol": -19.1, "LDA": -13.2, "HSE06": -25.2, "methods_agree_on_the_sign": "yes"}, "the barrier on the lowest free path found, in meV per formula unit": {"r²SCAN+rVV10": -0.5, "PBEsol": -1.6, "LDA": -4.6, "HSE06": -0.1, "methods_agree_on_the_sign": "too close to tell among these, but there is no value in r²SCAN", "note": "The other case's record lists a doubt on this."}, "the polarisation that reverses by the tetragonal structure, in μC/cm²": {"r²SCAN+rVV10": 5.7, "r²SCAN": 6.4, "PBEsol": 5.4, "LDA": 4.1, "methods_agree_on_the_sign": "yes"}, "the polarisation that reverses across the cation planes, in μC/cm²": {"r²SCAN+rVV10": -1.9, "r²SCAN": -2.6, "PBEsol": -0.8, "LDA": 0.4, "methods_agree_on_the_sign": "no"}}, "r²SCAN+rVV10_structure_at_the_top_by_the_tetragonal_structure": {"cell_A": [[10.328, 0.0, 0.0], [0.0, 9.951, 0.0], [-0.122, -0.106, 10.297]], "fractional_positions": {"Be": "0.0437 0.9232 0.9934", "Zr": "0.0058 0.0054 0.5070; 0.0110 0.2671 0.2762; 0.9884 0.2414 0.7657; 0.0108 0.5133 0.0034; 0.0081 0.5110 0.5127; 0.9967 0.7580 0.2557; 0.9895 0.7553 0.7626; 0.2342 0.0086 0.2514; 0.2351 0.0128 0.7607; 0.2554 0.2415 0.0064; 0.2573 0.2425 0.5082; 0.2401 0.5095 0.2538; 0.2366 0.5052 0.7583; 0.2653 0.7465 0.0058; 0.2531 0.7491 0.5079; 0.5143 0.0078 0.0083; 0.5019 0.0062 0.5113; 0.4922 0.2525 0.2612; 0.4883 0.2512 0.7571; 0.5103 0.5082 0.0044; 0.5055 0.5087 0.5067; 0.4888 0.7467 0.2616; 0.4881 0.7479 0.7562; 0.7345 0.9913 0.2715; 0.7380 0.0126 0.7583; 0.7531 0.2546 0.0011; 0.7579 0.2447 0.5019; 0.7461 0.4991 0.2544; 0.7408 0.5086 0.7551; 0.7611 0.7514 0.0095; 0.7596 0.7415 0.5079", "O": "0.1428 0.1586 0.1544; 0.1108 0.1318 0.3964; 0.1366 0.1400 0.6390; 0.1135 0.1413 0.8871; 0.0827 0.4111 0.1621; 0.1547 0.3828 0.3993; 0.0791 0.3960 0.6648; 0.1672 0.3996 0.9171; 0.1458 0.6496 0.1373; 0.1065 0.6332 0.3865; 0.1402 0.6384 0.6365; 0.1109 0.6402 0.8843; 0.0782 0.9056 0.1408; 0.1516 0.8828 0.3899; 0.0857 0.8916 0.6501; 0.1650 0.8896 0.9049; 0.3987 0.1173 0.1363; 0.3566 0.1129 0.3853; 0.3862 0.1176 0.6360; 0.3610 0.1105 0.8871; 0.3375 0.3610 0.1625; 0.4096 0.3573 0.4121; 0.3302 0.3591 0.6598; 0.4133 0.3564 0.9117; 0.3943 0.6151 0.1356; 0.3561 0.6150 0.3868; 0.3879 0.6162 0.6335; 0.3611 0.6131 0.8841; 0.3337 0.8599 0.1615; 0.4081 0.8564 0.4135; 0.3313 0.8609 0.6614; 0.4206 0.8549 0.9154; 0.6674 0.1222 0.1314; 0.6064 0.1307 0.3858; 0.6380 0.1436 0.6340; 0.6042 0.1422 0.8858; 0.5947 0.3812 0.1477; 0.6570 0.3864 0.4005; 0.5785 0.4011 0.6608; 0.6614 0.3988 0.9043; 0.6467 0.6303 0.1348; 0.6096 0.6316 0.3832; 0.6389 0.6417 0.6342; 0.6090 0.6422 0.8856; 0.5836 0.8871 0.1617; 0.6529 0.8869 0.4179; 0.5783 0.9021 0.6687; 0.6724 0.9013 0.9144; 0.8640 0.1227 0.3614; 0.8873 0.1148 0.6261; 0.8506 0.1298 0.8787; 0.8448 0.3340 0.1662; 0.9076 0.3649 0.4181; 0.8270 0.3569 0.6599; 0.9112 0.3684 0.9095; 0.8951 0.6138 0.1360; 0.8586 0.6159 0.3836; 0.8899 0.6182 0.6351; 0.8589 0.6232 0.8822; 0.8348 0.8580 0.1677; 0.9025 0.8642 0.4088; 0.8318 0.8590 0.6655; 0.9255 0.8624 0.9223"}}, "notes_on_the_results": {"doubts": ["In r²SCAN+rVV10 the band by the tetragonal structure passes through a structure 22 meV per formula unit below both polar states. The barrier that is given counts from the start, and the climb out of that structure is larger."]}, "run_times": ["tighter r²SCAN+rVV10 relaxations of the phases in our DFT code, 6 runs (95 atoms): 52 to 78 s each on 8 vCPUs (AMD EPYC, AMD EPYC 9755).", "one route's r²SCAN+rVV10 relaxations and elastic bands in our DFT code, with starts and steps from PET-MAD, 4 runs (95 atoms): 821 to 1,413 s each on 8 vCPUs (AMD EPYC 9755).", "a search for paths with PET-MAD, and its r²SCAN+rVV10 saddles in our DFT code, 2 runs (95 atoms): 1,181 to 1,744 s each on 16 vCPUs (Intel Xeon 6975P-C, Intel Xeon Platinum 8124M).", "r²SCAN+rVV10 single points in our DFT code, with a search for lower electronic states and Bader charges (95 atoms): 1,355 s on 8 vCPUs (AMD EPYC 9755).", "the phases, bands and saddle relaxed again in r²SCAN, in our DFT code, with steps from PET-MAD (95 atoms): 3,563 s on 8 vCPUs (AMD EPYC 9755).", "tighter r²SCAN relaxations of the phases in our DFT code (95 atoms): 337 s on 8 vCPUs (AMD EPYC 9755).", "r²SCAN single points in our DFT code, with a search for lower electronic states (95 atoms): 894 s on 8 vCPUs (AMD EPYC 9755).", "the phases, bands and saddle relaxed again in PBEsol, in our DFT code, with steps from PET-MAD (95 atoms): 1,412 s on 8 vCPUs (AMD EPYC 9755).", "tighter PBEsol relaxations of the phases in our DFT code (95 atoms): 207 s on 8 vCPUs (AMD EPYC 9755).", "PBEsol single points in our DFT code, with a search for lower electronic states (95 atoms): 226 s on 8 vCPUs (AMD EPYC 9755).", "the phases, bands and saddle relaxed again in LDA, in our DFT code, with steps from PET-MAD (95 atoms): 1,597 s on 8 vCPUs (AMD EPYC 9755).", "tighter LDA relaxations of the phases in our DFT code (95 atoms): 216 s on 8 vCPUs (AMD EPYC 9755).", "LDA single points in our DFT code, with a search for lower electronic states (95 atoms): 155 s on 8 vCPUs (AMD EPYC 9755).", "HSE06 single points in our DFT code, with a search for lower electronic states (95 atoms): 76 s on one H100.", "r²SCAN+rVV10 single points in our DFT code, with a search for lower electronic states and Berry phases (95 atoms): 1,776 s on 8 vCPUs (AMD EPYC 9755).", "r²SCAN single points in our DFT code, with a search for lower electronic states and Berry phases (95 atoms): 2,084 s on 8 vCPUs (AMD EPYC 9755).", "PBEsol single points in our DFT code, with a search for lower electronic states and Berry phases (95 atoms): 478 s on 8 vCPUs (AMD EPYC 9755).", "LDA single points in our DFT code, with a search for lower electronic states and Berry phases (95 atoms): 488 s on 8 vCPUs (AMD EPYC 9755)."]}